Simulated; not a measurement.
{"formula": "LiNbSiO5", "space_group": "C2/c", "property": "relaxed structure and formation energy", "method": {"name": "r²SCAN", "program": "dft", "known_error": "On oxides and halides in our tests, it missed measured formation enthalpies by 0.07 eV per atom and volumes by 1% on average. Its competing phases and elements may have used any of our builds. Put on one zero, their energies agreed within 0.13 meV per atom in nine of ten, but about one magnetic run in fifty ended in another state."}, "notes": ["A learned potential took the relaxation's first steps, and DFT finished it. No distortion of lower symmetry was looked for, except any that an order of spins or orbitals brings, so the crystal may be unstable against one.", "The hull is built from a list of measured and predicted phases of these elements, in the same method. Most of those were relaxed by a learned potential and then loosely by DFT, which in a few left the potential's cell as it was.", "In our tests the cohesive energies of 22 transition metals missed by 0.4 eV per atom on average, and a compound carries its elements' errors in proportion.", "A label such as O1 counts that element's sites, in the structure's order.", "The formation energy is relative to bcc Li, bcc Nb, diamond Si and O₂ molecules.", "Our list of phases has no other structure of this formula, so none was compared.", "In a wide-gap oxide of Ti, V, Nb, Ta, Mo or W, the gap in r²SCAN is typically 0 to 15% below the measured edge of absorption, by our tests."], "values": {"formation_energy_eV_per_atom": -2.87, "energy_above_hull_meV_per_atom": 11, "cohesive_energy_eV_per_atom": 6.23, "band_gap_eV": 3.52, "gap_is_direct": true, "least_direct_gap_eV": 3.52, "density_g_per_cm3": 3.6, "volume_Å3_per_atom": 11.98, "magnetic_order": "none", "dimensions_of_bonding": 3, "is_polar": false, "nearest_neighbours_Å": {"Si–O": 1.63, "Li–O": 1.92, "Nb–O": 1.95}, "neighbours": {"Li": "5 O (1 at 1.92, 2 at 2.00 and 2 at 2.47 Å)", "Nb": "6 O (2 at 1.95, 2 at 1.98 and 2 at 2.00 Å) [NbO₆ octahedron]", "Si": "4 O at 1.63 Å [SiO₄ tetrahedron, angles 101 to 112°]", "O1": "1 Li at 1.92 Å and 2 Nb at 1.95 Å", "O2": "1 Si at 1.63 Å, 1 Nb at 1.98 Å (Si–O–Nb 141°) and 1 Li at 2.47 Å", "O3": "1 Si at 1.63 Å, 1 Nb at 2.00 Å and 1 Li at 2.00 Å"}, "shortest_distances_of_other_pairs_Å": {"Li–Si": 2.59, "Li–Nb": 3.13, "Nb–Si": 3.4, "Nb–Nb": 3.71, "Li–Li": 3.91}, "lowest_mixture_of_other_formulas": [{"formula": "LiNbO3", "space_group": "R3c", "share_of_atoms": 0.625, "formation_energy_eV_per_atom": -2.797, "structure_is_from": "the Materials Project"}, {"formula": "SiO2", "space_group": "P3_221", "share_of_atoms": 0.375, "formation_energy_eV_per_atom": -3.021, "structure_is_from": "the Materials Project"}], "energy_above_that_mixture_meV_per_atom": 11}, "structure": {"cell": {"a": 7.436, "b": 7.953, "c": 7.422, "beta": 119.15}, "sites": [["Li", "4e", 0, 0.3163, 0.25], ["Nb", "4a", 0, 0, 0], ["Si", "4e", 0, 0.6419, 0.25], ["O", "4e", 0, 0.0753, 0.25], ["O", "8f", 0.0129, 0.2393, 0.5782], ["O", "8f", 0.1932, 0.4881, 0.8537]], "relaxed_in": "r²SCAN", "before_relaxation": {"source": "a calculated one from the Alexandria database", "space_group": "C2/c", "cell": {"a": 7.53, "b": 8.072, "c": 7.539, "beta": 119.08}, "sites": [["Li", "4e", 0, 0.3175, 0.25], ["Nb", "4a", 0, 0, 0], ["Si", "4e", 0, 0.6434, 0.25], ["O", "4e", 0, 0.0757, 0.25], ["O", "8f", 0.0154, 0.2382, 0.5806], ["O", "8f", 0.1924, 0.486, 0.8545]]}}, "notes_on_the_results": {"notes": ["Through its 5 O, Li shares edges with 2 Nb and 1 Si, and corners with 2 Nb and 2 Si. Through its 6 O, Nb shares edges with 2 Li, and corners with 2 Li, 2 Nb (Nb–O–Nb 144°) and 4 Si. Through its 4 O, Si shares an edge with 1 Li, and corners with 2 Li and 4 Nb.", "No moments survive from a start with parallel spins.", "The band gap is direct, at the zone-boundary point k = (0.5, 0.5, 0). Here k is in the reciprocal axes of the conventional cell."]}, "run_times": {"relaxation_and_ground_state": ["The learned potential PET-MAD, first guess at the structure, which DFT may not use (16 atoms): 13 s on 4 vCPUs (AMD EPYC).", "r²SCAN single point (16 atoms, 45 k-points, spin-polarised): 6 s on 4 vCPUs (AMD EPYC).", "r²SCAN single point (16 atoms, 243 k-points): 6 s on 16 vCPUs (Intel Xeon).", "r²SCAN relaxation (16 atoms, 45 k-points, 5 steps): 12 s on 16 vCPUs (AMD EPYC).", "r²SCAN single point with band energies (16 atoms, 45 k-points, bands at 109 k-points): 6 s on 16 vCPUs (Intel Xeon).", "r²SCAN single point with band energies (16 atoms, 45 k-points, bands at 23 k-points): 6 s on 4 vCPUs (AMD EPYC).", "Together these used 8.1 vCPU-minutes."]}}